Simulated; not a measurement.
{"formula": "HfPdSn", "space_group": "F-43m", "property": "relaxed structure and ground state", "method": {"name": "revPBE", "program": "dft", "in_general": "The crystal is relaxed with density functional theory in a plane-wave PAW code, using revPBE, a GGA functional, with spin. DFT starts from a learned potential's guess (PET-MAD or PET-OMat) where that lies near the starting structure, and from the starting structure too where the guess goes far. A few collinear magnetic orders are tried wherever a moment survives, and the relaxation keeps the starting symmetry unless such an order lowers it. All this is at 0 K, for perfectly ordered crystals, without zero-point energy, spin–orbit coupling, a Hubbard U or long-range dispersion forces."}, "structure": {"cell": {"a": 6.4}, "sites": [["Hf", "4a", 0, 0, 0], ["Pd", "4c", 0.25, 0.25, 0.25], ["Sn", "4b", 0.5, 0.5, 0.5]], "relaxed_in": "revPBE", "starting_structure": "a measured one from the Crystallography Open Database", "before_relaxation": {"space_group": "F-43m", "cell": {"a": 6.299}, "sites": [["Hf", "4a", 0, 0, 0], ["Pd", "4c", 0.25, 0.25, 0.25], ["Sn", "4b", 0.5, 0.5, 0.5]]}}, "values": {"volume_Å3_per_atom": 21.84, "density_g_per_cm3": 10.23, "formation_energy_eV_per_atom": -0.677, "band_gap_eV": 0.37, "least_direct_gap_eV": 1.28, "magnetic_order": "none"}, "measured": ["Measured at an unlisted temperature: a = 6.299 Å (Marazza et al., Journal of the Less-Common Metals 39, 341, 1975; COD 1527754). The relaxed volume is 4.9% larger."], "notes_on_the_results": {"notes": ["Relaxed HfPdSn: space group F-43m, 3 atoms in the primitive cell, 21.84 Å³ per atom, 10.23 g/cm³", "Neighbours: Hf has 4 Pd at 2.77 Å and 6 Sn at 3.20 Å. Pd has 4 Hf at 2.77 Å and 4 Sn at 2.77 Å. Sn has 4 Pd at 2.77 Å and 6 Hf at 3.20 Å.", "Formation energy: −0.677 eV per atom, from hcp Hf (space group P6_3/mmc), fcc Pd (space group Fm-3m, ferromagnetic in revPBE, unlike the real metal) and grey Sn (space group Fd-3m).", "Magnetism: no moments survive from a start with parallel spins.", "Band gap (revPBE): 0.37 eV, indirect, from Γ to X. The least direct gap is 1.28 eV, at X."]}, "run_times": {"this_calculation": ["revPBE single point, 4 runs (3 atoms): from 2 s (6×6×6 k-mesh, light settings) to 3 s (6×6×6 k-mesh, spin-polarised, light settings) on 4 vCPUs (AMD EPYC), summing to 11 s.", "revPBE relaxation (3 atoms, 7×7×7 k-mesh, 4 steps): 4 s on 4 vCPUs (AMD EPYC).", "revPBE single point with band energies, 3 runs (3 atoms, 7×7×7 k-mesh): from 2 s (bands at 12 k-points) to 3 s (bands at 11 k-points) on 4 vCPUs (AMD EPYC), summing to 8 s.", "Together these used 92 vCPU-seconds."]}}